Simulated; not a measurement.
{"reaction": "WEt6 → WEt5 + Et", "what": "Loss of Et from hexaethyltungsten as a radical, in the gas", "ligands": {"Et": "ethyl"}, "about": "Each species is calculated as one uncharged molecule in vacuum, in its lowest form found, whatever its form in a real solid, liquid or vapour. Molecules are chosen to fill series, and some have never been made.", "series": ["Loss of X from WX6 as a radical, in the gas", "Loss of Et from WEtZ5 as a radical, in the gas"], "method": {"program": "The DFT code, in Gaussian basis sets, with all electrons and scalar relativity (X2C).", "structures": "Shapes, conformers and spins were searched with the learned potential OrbMol-v2. The lowest few of each spin were then relaxed in PBE0-D3(BJ), which also gave the harmonic vibrations. That used x2c-TZVPPall on C and H, and the energies' basis on other atoms.", "energies": "Single points on those structures, each with a search for lower electronic states, in x2c-TZVPPall (quadruple zeta from K on) with added diffuse functions, and with no counterpoise correction. Open shells are unrestricted, and so is a singlet where that lowers it. Each species has the spin that is lowest in ωB97M-V, which is the main method. ωB97M(2) is a double hybrid. Its second-order term can fail badly for a partly filled d shell, above all in the first row.", "thermal_terms": "An ideal gas at 1 bar, of rigid rotors with PBE0-D3(BJ)'s unscaled harmonic vibrations. The entropy of modes under about 100 cm⁻¹ is damped by Grimme's formula. Only one conformer counts, so entropies and free energies of floppy molecules are rough. All the methods share these terms, and the spin–orbit shift.", "charges_and_bond_orders": "Intrinsic charges and spin populations come from the DFT code's own form of intrinsic atomic orbitals, and bond orders are Wiberg–Mayer indices in similar orbitals.", "spin_orbit_coupling": "Its shift is that of self-consistent two-component PBE0, in a triple-zeta basis with spin–orbit core potentials on heavy atoms. A light degenerate radical has its first-order lowering instead, and a free F, Cl or Br atom has its hydride's shift plus that lowering (an atom's from the DFT code's built-in PBE atom)."}, "check_against_measurements": "On 30 measured transition metals' bond enthalpies (nearly all to F, Cl or methyl, and none of them to Zr or Hf), ωB97M-V is off by a mean of 18 kJ/mol (4.8%), and passes the marks that were set beforehand. Its changes between like molecules are 23% off, and 47 of the 49 clear ones have the right sign. The other methods' mean errors are PBE0-D3(BJ) 3.7%, r²SCAN-D4 6.2%, ωB97M(2) 5.3%, CCSD(T) 3.8% on 25. CCSD(T)'s leaves out 1 case with a free Cu atom or opposed spins, withheld by a rule made after this check showed that such values can be far off.", "check_of_the_search": "Of 139 random reactions that were searched again, with 2.5 times the effort and other random starts, 0 of 263 species and 2 of 32 saddles came out over 4 kJ/mol lower. The largest fall in a barrier was 41 kJ/mol (13%). The reaction enthalpies moved by a mean of 0.1 kJ/mol (0.04%). That leaves out 1 whose repeat hadn't ended.", "products_less_reactants": {"enthalpy_at_298_K_kJ_per_mol": {"ωB97M-V": 130.7, "PBE0-D3(BJ)": 113.7, "r²SCAN-D4": 110.4, "ωB97M(2)": 148.9}, "agreement": "The 4 values agree on its sign. They span 38 kJ/mol, or 29% of ωB97M-V's.", "no_value": {"CCSD(T)": "A run failed, or lacked memory."}, "its_parts_kJ_per_mol": {"ωB97M-V electronic energy": 147.9, "spin–orbit shift": 0.2, "PBE0-D3(BJ) zero-point energy": -25.9, "heating to 298 K": 8.4}, "PBE0-D3(BJ)_entropy_at_298_K_J_per_mol_K": 244, "ωB97M-V_Gibbs_energy_at_1_bar_kJ_per_mol": {"298 K": 58, "500 K": 11, "700 K": -35}, "D3(BJ)_dispersion's_part_of_PBE0's_value_kJ_per_mol": 23.5}, "the_broken_bond_in_PBE0-D3(BJ)": {"ligand": "Et", "distances_Å": {"W–C": 2.204}, "bond_order": 0.81, "relaxed_force_constant_N_per_m": 167, "ligand's_intrinsic_charge_e": -0.24, "ligand's_Bader_charge_e": -0.33, "electronic_energy_to_part_the_unrelaxed_fragments_kJ_per_mol": 247, "their_relaxation_afterwards_kJ_per_mol": {"the rest": -78, "the ligand": -38}}, "ceilings_on_the_rate": {"method": "A rough ceiling, as no path was searched: the equilibrium constant, times the rate at which the two products would rejoin if every collision of hard spheres 5 Å across did so, and at most kT/h. A barrier to rejoining, a change of spin or the need to line up makes the real rate lower, perhaps by powers of ten. It's the forward rate alone, in the high-pressure limit, so a small molecule at a reactor's pressure can be far slower, and a surface far faster. The rates aren't checked against measurements, and an error of 10 kJ/mol changes one 8-fold at 300 °C. The methods share their entropies, whose error can be tenfold too, and isn't in the spread.", "200 °C": {"log10_of_the_rate_per_s": {"ωB97M-V": 8.0, "PBE0-D3(BJ)": 9.8, "r²SCAN-D4": 10.2, "ωB97M(2)": 6.0}, "spread_across_methods_in_powers_of_ten": 4.2, "in_ωB97M-V": {"set_by": "the products' parting", "ΔH_kJ_per_mol": 131, "log10_of_the_prefactor_of_exp(−ΔH/RT)_per_s": 22.4}}, "300 °C": {"log10_of_the_rate_per_s": {"ωB97M-V": 10.3, "PBE0-D3(BJ)": 11.9, "r²SCAN-D4": 12.2, "ωB97M(2)": 8.7}, "spread_across_methods_in_powers_of_ten": 3.5, "in_ωB97M-V": {"set_by": "the products' parting", "ΔH_kJ_per_mol": 130, "log10_of_the_prefactor_of_exp(−ΔH/RT)_per_s": 22.2}}, "400 °C": {"log10_of_the_rate_per_s": {"ωB97M-V": 12.0, "PBE0-D3(BJ)": 13.1, "r²SCAN-D4": 13.1, "ωB97M(2)": 10.6}, "spread_across_methods_in_powers_of_ten": 2.6, "at the cap that kT/h sets": ["PBE0-D3(BJ)", "r²SCAN-D4"], "in_ωB97M-V": {"set_by": "the products' parting", "ΔH_kJ_per_mol": 130, "log10_of_the_prefactor_of_exp(−ΔH/RT)_per_s": 22.1}}}, "species": [{"species": "WEt6", "name": "hexaethyltungsten", "formula": "C12H30W", "spin": "singlet", "starts_relaxed": {"by the learned potential": 52, "by DFT, until clearly higher": 3}, "in_PBE0-D3(BJ)": {"bonds_to_the_centre": [{"ligand": "Et", "count": 1, "distances_Å": {"W–C": 2.204}, "bond_order": 0.81, "relaxed_force_constant_N_per_m": 167, "ligand's_intrinsic_charge_e": -0.24}, {"ligand": "Et", "count": 3, "distances_Å": {"W–C": 2.168}, "bond_order": 0.83, "relaxed_force_constant_N_per_m": 174, "ligand's_intrinsic_charge_e": -0.27}, {"ligand": "Et", "count": 2, "distances_Å": {"W–C": 2.152}, "bond_order": 0.83, "relaxed_force_constant_N_per_m": 173, "ligand's_intrinsic_charge_e": -0.26}], "angles_degrees": {"C–W–C": [76, 77, 78, 79, 80, 85, 89, 103, 113, 124, 128, 139, 145, 147]}, "centre's_charge_e": {"intrinsic": 1.37, "Bader": 2.08}, "dipole_moment_D": 1.08, "highest_filled_level_eV": -6.4, "orbital_gap_eV": 4.7, "zero_point_energy_kJ_per_mol": 1029.2, "entropy_at_298_K_J_per_mol_K": 592, "strongest_harmonic_infrared_bands_[cm⁻¹,km/mol]": [[419, 64], [3033, 211], [3091, 95], [3116, 67], [3132, 67]], "atoms_Å": "W 0.000 0.000 0.000; C -2.798 -0.015 1.128; C -2.175 -0.258 -0.244; H -2.318 -0.599 1.917; H -2.757 1.032 1.427; H -3.854 -0.307 1.124; H -2.442 -1.254 -0.590; H -2.598 0.448 -0.960; C 2.703 1.494 -0.706; C 1.926 0.207 -0.972; H 2.781 1.732 0.356; H 2.238 2.349 -1.203; H 3.724 1.417 -1.093; H 1.953 -0.006 -2.039; H 2.438 -0.639 -0.486; C -1.240 -3.056 0.635; C -0.281 -1.929 0.952; H -2.265 -2.794 0.906; H -0.983 -3.949 1.213; H -1.239 -3.348 -0.415; H -0.308 -1.761 2.031; H 0.753 -2.254 0.732; C -1.694 2.805 -0.581; C -0.665 2.035 0.221; H -2.707 2.466 -0.359; H -1.546 2.701 -1.659; H -1.659 3.874 -0.353; H 0.335 2.471 0.045; H -0.848 2.176 1.292; C 2.144 -0.540 2.398; C 0.983 0.302 1.897; H 2.521 -0.179 3.359; H 2.983 -0.520 1.698; H 1.860 -1.585 2.539; H 0.176 0.316 2.642; H 1.311 1.347 1.823; C -0.480 -0.024 -2.500; C -0.155 -1.275 -1.750; H -1.490 -0.011 -2.906; H 0.253 0.253 -3.258; H -0.475 0.888 -1.814; H -0.961 -1.996 -1.758; H 0.781 -1.747 -2.040"}}, {"species": "WEt5", "name": "pentaethyltungsten", "formula": "C10H25W", "spin": "doublet", "⟨S²⟩_in_ωB97M-V": 0.757, "starts_relaxed": {"by the learned potential": 40, "by DFT, until clearly higher": 3}, "in_PBE0-D3(BJ)": {"bonds_to_the_centre": [{"ligand": "Et", "count": 1, "distances_Å": {"W–C": 2.153}, "bond_order": 0.85, "relaxed_force_constant_N_per_m": 209, "ligand's_intrinsic_charge_e": -0.18}, {"ligand": "Et", "count": 4, "distances_Å": {"W–C": 2.123}, "bond_order": 0.89, "relaxed_force_constant_N_per_m": 204, "ligand's_intrinsic_charge_e": -0.25}], "angles_degrees": {"C–W–C": [78, 86, 87, 103, 109, 110, 124, 132, 141]}, "centre's_charge_e": {"intrinsic": 1.25, "Bader": 1.89}, "centre's_intrinsic_spin_population": 1.07, "dipole_moment_D": 1.43, "highest_filled_level_eV": -4.95, "orbital_gap_eV": 3.78, "zero_point_energy_kJ_per_mol": 847.6, "entropy_at_298_K_J_per_mol_K": 580, "strongest_harmonic_infrared_bands_[cm⁻¹,km/mol]": [[2942, 54], [3031, 180], [3079, 58], [3096, 57], [3116, 65]], "atoms_Å": "W 0.000 0.000 0.000; C 2.451 -0.513 -0.771; C 1.902 -0.807 0.606; H 1.708 0.027 -1.415; H 3.311 0.158 -0.761; H 2.696 -1.410 -1.339; H 2.420 -0.255 1.387; H 1.926 -1.868 0.845; C -0.678 -2.809 1.350; C -0.394 -2.086 0.048; H -0.889 -3.872 1.194; H 0.181 -2.748 2.024; H -1.533 -2.381 1.876; H 0.394 -2.617 -0.502; H -1.291 -2.096 -0.598; C 0.673 1.482 2.746; C 0.757 1.559 1.232; H 1.101 2.367 3.227; H -0.358 1.391 3.090; H 1.222 0.615 3.123; H 1.787 1.791 0.932; H 0.128 2.389 0.863; C -3.104 -0.338 0.448; C -1.835 0.271 1.037; H -3.076 -1.429 0.454; H -3.264 -0.027 -0.589; H -3.994 -0.035 1.009; H -1.977 1.354 1.159; H -1.676 -0.110 2.054; C -0.362 -0.170 -3.121; C -0.415 0.776 -1.928; H -0.747 0.301 -4.029; H -0.953 -1.072 -2.947; H 0.661 -0.491 -3.331; H 0.181 1.676 -2.121; H -1.448 1.126 -1.772"}}, {"species": "Et", "name": "ethyl radical", "formula": "C2H5", "smiles": "[CH2]C", "spin": "doublet", "⟨S²⟩_in_ωB97M-V": 0.753}], "run_times": ["search over shapes, conformers and spins, with the learned potential OrbMol-v2, 3 runs (7 to 43 atoms): 14 to 1,096 s each on 4 vCPUs (AMD EPYC, Intel Xeon).", "PBE0-D3(BJ) relaxations and vibrations, in the DFT code, 2 runs (36 to 43 atoms): 927 to 1,091 s each on 16 vCPUs (AMD EPYC).", "single points in four functionals, with PBE0's charges and bond orders, in the DFT code, 2 runs (36 to 43 atoms): 438 to 479 s each on 16 vCPUs (AMD EPYC).", "PBE0-D3(BJ) relaxations and vibrations, in the DFT code (7 atoms): 20 s on 4 vCPUs (AMD EPYC).", "single points in four functionals, with PBE0's charges and bond orders, in the DFT code (7 atoms): 19 s on 4 vCPUs (AMD EPYC).", "PBE0 single points without and with spin–orbit coupling, in the DFT code, 2 runs (36 to 43 atoms): 63 to 212 s each on 16 vCPUs (AMD EPYC).", "CCSD(T) in a triple-zeta basis, and MP2 in a quadruple-zeta one, in the DFT code (43 atoms): 238 s on one H100.", "CCSD(T), not tried on CPUs once it had given no value on a GPU: 2 s on 4 vCPUs (AMD EPYC).", "PBE0 single points without and with spin–orbit coupling, in the DFT code (7 atoms): 6 s on 4 vCPUs (AMD EPYC).", "CCSD(T) in a triple-zeta basis, and MP2 in a quadruple-zeta one, in the DFT code (7 atoms): 9 s on 4 vCPUs (AMD EPYC).", "PBE0-D3(BJ) single points of the two unrelaxed fragments, in the DFT code (36 atoms): 31 s on 16 vCPUs (AMD EPYC)."]}